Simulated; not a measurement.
{"formula": "Gd2CF2", "space_group": "P-3m1", "property": "band gap and magnetic moments under pressure", "method": {"name": "r²SCAN, from cells of slightly less and more volume with the shape and atoms relaxed, at 0 K", "program": "dft", "known_error": "In our tests of r²SCAN on nine mostly stiff crystals without moments, the gap's dE/d ln V was on average 1.0 eV from the measured one and its dE/dP 7 meV per GPa, though a soft crystal's error per GPa can be many times that, and those tests say nothing of a magnet's slopes."}, "notes": ["The remaining notes are on the crystal's structure and ground state.", "The gap in r²SCAN is typically 20 to 30% too narrow, by our tests.", "r²SCAN can choose the wrong magnetic order, or give one to a crystal that really has none."], "caution": "Some of these results are doubtful; see the notes after them.", "values": {"gap_slope_with_pressure_meV_per_GPa": -4.3, "gap_slope_with_log_volume_eV": 0.51, "least_direct_gap_slope_with_log_volume_eV": 0.25, "log_moment_slope_with_log_volume": 0.02, "hydrostatic_bulk_modulus_GPa": 119}, "structure": {"cell": {"a": 3.723, "c": 6.435}, "sites": [["Gd", "2d", "1/3", "2/3", 0.2146], ["C", "1a", 0, 0, 0], ["F", "2d", "1/3", "2/3", 0.6128]], "relaxed_in": "r²SCAN", "starting_structure": "a calculated one from the Materials Project"}, "ground_state": {"method": "r²SCAN", "program": "dft", "energy_above_hull_meV_per_atom": 0, "band_gap_eV": 1.36, "magnetic_order": "antiferromagnetic"}, "notes_on_the_results": {"notes": ["With 2% less and more volume (steps of 0.02 in ln V), and the shape and atoms relaxed, in the same magnetic order, the pressure changes by +2.49 and −2.26 GPa, which is a bulk modulus of 119 GPa. Each 1% of volume changes a by 0.30% and c by 0.40%.", "The r²SCAN gap changes by −9 meV when squeezed and by +11 meV when stretched, so dE/d ln V is 0.51 eV and dE/dP is −4.3 meV per GPa.", "The least direct gap changes by −4 meV when squeezed and by +6 meV when stretched, so its dE/d ln V is 0.25 eV and its dE/dP is −2.1 meV per GPa.", "The integral of the spin density's size, which is 2.85 μB per atom, changes by −0.05% when squeezed and by +0.05% when stretched, so d ln m/d ln V is 0.02.", "A slope of under 1 eV in the volume is within the method's error, so even its sign is unsure."]}, "run_times": {"this_property": ["r²SCAN relaxation in a fixed cell, 9 runs (10 atoms, 224 k-points, spin-polarised): from 12 s (1 step) to 19 s (4 steps) on 16 vCPUs (AMD EPYC), summing to 2.4 min.", "r²SCAN single point with band energies, 3 runs (10 atoms, 224 k-points, bands at 47 k-points, spin-polarised): 11 to 12 s each on 16 vCPUs (AMD EPYC), summing to 34 s.", "Together these used 48 vCPU-minutes."]}}